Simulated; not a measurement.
{"reaction": "[LuEt3]2 → 2 LuEt3", "what": "Splitting the dimer of triethyllutetium, in the gas", "ligands": {"Et": "ethyl"}, "about": "Each species is calculated as one uncharged molecule in vacuum, in its lowest form found, whatever its form in a real solid, liquid or vapour. Molecules are chosen to fill series, and some have never been made.", "series": ["Splitting the dimer of MEt3, in the gas", "Splitting the dimer of LuZ3, in the gas"], "method": {"program": "The DFT code, in Gaussian basis sets, with all electrons and scalar relativity (X2C).", "structures": "Shapes, conformers and spins were searched with the learned potential OrbMol-v2. The lowest few of each spin were then relaxed in PBE0-D3(BJ), which also gave the harmonic vibrations. That used x2c-TZVPPall on C and H, and the energies' basis on other atoms.", "energies": "Single points on those structures, each with a search for lower electronic states, in x2c-TZVPPall (quadruple zeta from K on) with added diffuse functions, and with no counterpoise correction. Open shells are unrestricted, and so is a singlet where that lowers it. Each species has the spin that is lowest in ωB97M-V, which is the main method. ωB97M(2) is a double hybrid.", "thermal_terms": "An ideal gas at 1 bar, of rigid rotors with PBE0-D3(BJ)'s unscaled harmonic vibrations. The entropy of modes under about 100 cm⁻¹ is damped by Grimme's formula. Only one conformer counts, so entropies and free energies of floppy molecules are rough. All the methods share these terms, and the spin–orbit shift.", "charges_and_bond_orders": "Intrinsic charges and spin populations come from the DFT code's own form of intrinsic atomic orbitals, and bond orders are Wiberg–Mayer indices in similar orbitals.", "spin_orbit_coupling": "Its shift is that of self-consistent two-component PBE0, in a triple-zeta basis with spin–orbit core potentials on heavy atoms. A light degenerate radical has its first-order lowering instead, and a free F, Cl or Br atom has its hydride's shift plus that lowering (an atom's from the DFT code's built-in PBE atom)."}, "check_against_measurements": "This reaction counts as unchecked, as the check had too few cases like it. On 20 measured enthalpies of splitting dimers (halides of Li, Na, K, Al, Ga, In, Sn and Fe, and Al2Me6), ωB97M-V is off by a mean of 5 kJ/mol (3.1%), and passes the marks that were set beforehand.", "check_of_the_search": "Of 139 random reactions that were searched again, with 2.5 times the effort and other random starts, 0 of 263 species and 2 of 32 saddles came out over 4 kJ/mol lower. The largest fall in a barrier was 41 kJ/mol (13%). The reaction enthalpies moved by a mean of 0.1 kJ/mol (0.04%). That leaves out 1 whose repeat hadn't ended.", "products_less_reactants": {"enthalpy_at_298_K_kJ_per_mol": {"ωB97M-V": 225.5, "PBE0-D3(BJ)": 220.1, "r²SCAN-D4": 211.5, "ωB97M(2)": 227.2}, "agreement": "The 4 values agree on its sign. They span 16 kJ/mol, or 7% of ωB97M-V's.", "its_parts_kJ_per_mol": {"ωB97M-V electronic energy": 239.9, "spin–orbit shift": -0.4, "PBE0-D3(BJ) zero-point energy": -12.4, "heating to 298 K": -1.7}, "PBE0-D3(BJ)_entropy_at_298_K_J_per_mol_K": 186, "ωB97M-V_Gibbs_energy_at_1_bar_kJ_per_mol": {"298 K": 170, "500 K": 130, "700 K": 90}, "D3(BJ)_dispersion's_part_of_PBE0's_value_kJ_per_mol": 35.1}, "ceilings_on_the_rate": {"method": "A rough ceiling, as no path was searched: the equilibrium constant, times the rate at which the two products would rejoin if every collision of hard spheres 5 Å across did so, and at most kT/h. A barrier to rejoining, a change of spin or the need to line up makes the real rate lower, perhaps by powers of ten. It's the forward rate alone, in the high-pressure limit, so a small molecule at a reactor's pressure can be far slower, and a surface far faster. The rates aren't checked against measurements, and an error of 10 kJ/mol changes one 8-fold at 300 °C. The methods share their entropies, whose error can be tenfold too, and isn't in the spread.", "200 °C": {"log10_of_the_rate_per_s": {"ωB97M-V": -5.7, "PBE0-D3(BJ)": -5.1, "r²SCAN-D4": -4.1, "ωB97M(2)": -5.9}, "spread_across_methods_in_powers_of_ten": 1.7, "in_ωB97M-V": {"set_by": "the products' parting", "ΔH_kJ_per_mol": 224, "log10_of_the_prefactor_of_exp(−ΔH/RT)_per_s": 19.0}}, "300 °C": {"log10_of_the_rate_per_s": {"ωB97M-V": -1.3, "PBE0-D3(BJ)": -0.8, "r²SCAN-D4": 0.0, "ωB97M(2)": -1.5}, "spread_across_methods_in_powers_of_ten": 1.4, "in_ωB97M-V": {"set_by": "the products' parting", "ΔH_kJ_per_mol": 223, "log10_of_the_prefactor_of_exp(−ΔH/RT)_per_s": 19.0}}, "400 °C": {"log10_of_the_rate_per_s": {"ωB97M-V": 1.8, "PBE0-D3(BJ)": 2.2, "r²SCAN-D4": 2.9, "ωB97M(2)": 1.7}, "spread_across_methods_in_powers_of_ten": 1.2, "in_ωB97M-V": {"set_by": "the products' parting", "ΔH_kJ_per_mol": 221, "log10_of_the_prefactor_of_exp(−ΔH/RT)_per_s": 19.0}}}, "species": [{"species": "[LuEt3]2", "name": "triethyllutetium dimer", "formula": "C12H30Lu2", "spin": "singlet", "starts_relaxed": {"by the learned potential": 92, "by DFT, until clearly higher": 4}, "in_PBE0-D3(BJ)": {"bonds_to_the_centre": [{"ligand": "Et", "count": 1, "distances_Å": {"Lu–C": 2.293}, "bond_order": 0.75, "relaxed_force_constant_N_per_m": 145, "ligand's_intrinsic_charge_e": -0.42}, {"ligand": "Et", "count": 1, "binds": "bridging", "distances_Å": {"Lu–C": [2.42, 2.476]}, "sum_of_those_bonds'_orders": 0.87, "ligand's_intrinsic_charge_e": -0.26}, {"ligand": "Et", "count": 2, "distances_Å": {"Lu–C": 2.318}, "bond_order": 0.75, "relaxed_force_constant_N_per_m": 141, "ligand's_intrinsic_charge_e": -0.46}, {"ligand": "Et", "count": 1, "binds": "bridging", "distances_Å": {"Lu–C": [2.398, 2.482]}, "sum_of_those_bonds'_orders": 0.89, "ligand's_intrinsic_charge_e": -0.25}, {"ligand": "Et", "count": 1, "distances_Å": {"Lu–C": 2.304}, "bond_order": 0.76, "relaxed_force_constant_N_per_m": 149, "ligand's_intrinsic_charge_e": -0.43}], "angles_degrees": {"C–Lu–C": [97, 105, 110, 112, 113, 119]}, "distance_between_the_centres_Å": 3.234, "bond_order_between_the_centres": 0.13, "centre's_charge_e": {"intrinsic": 1.13, "Bader": 1.95}, "dipole_moment_D": 0.55, "highest_filled_level_eV": -5.74, "orbital_gap_eV": 5.29, "zero_point_energy_kJ_per_mol": 990.7, "entropy_at_298_K_J_per_mol_K": 759, "strongest_harmonic_infrared_bands_[cm⁻¹,km/mol]": [[2915, 78], [2991, 108], [3032, 121], [3045, 130], [3062, 131]], "atoms_Å": "Lu 0.000 0.000 0.000; C -0.805 -2.381 1.386; C 0.339 -1.429 1.760; H -0.459 -3.186 0.732; H -1.632 -1.880 0.843; H -1.300 -2.856 2.239; H 1.262 -1.983 1.941; H 0.095 -0.913 2.699; C 0.255 -1.686 -3.491; C -0.108 -1.248 -2.071; H 0.211 -0.854 -4.216; H 1.269 -2.118 -3.547; H -0.401 -2.454 -3.905; H -0.079 -2.144 -1.431; H -1.161 -0.916 -2.076; C -2.108 2.160 -0.936; C -2.042 1.087 0.155; H -3.047 2.726 -0.948; H -1.309 2.904 -0.838; H -2.000 1.733 -1.940; H -2.198 1.548 1.141; H -2.887 0.396 0.037; Lu 1.858 0.145 -2.643; C 0.173 2.236 -4.384; C 1.576 1.620 -4.407; H -0.614 1.477 -4.477; H -0.030 2.765 -3.446; H -0.010 2.960 -5.188; H 1.752 1.138 -5.379; H 2.325 2.424 -4.360; C 1.462 1.989 0.726; C 1.839 1.523 -0.680; H 1.591 1.190 1.477; H 0.416 2.334 0.785; H 2.057 2.826 1.097; H 1.723 2.373 -1.372; H 2.917 1.282 -0.675; C 3.429 -1.952 -1.293; C 3.820 -1.050 -2.468; H 4.276 -2.348 -0.721; H 2.844 -2.817 -1.621; H 2.803 -1.439 -0.539; H 4.174 -1.649 -3.312; H 4.662 -0.407 -2.184"}}, {"species": "LuEt3", "name": "triethyllutetium", "formula": "C6H15Lu", "spin": "singlet", "starts_relaxed": {"by the learned potential": 36, "by DFT, until clearly higher": 2}, "in_PBE0-D3(BJ)": {"bonds_to_the_centre": [{"ligand": "Et", "count": 3, "distances_Å": {"Lu–C": 2.277}, "bond_order": 0.75, "relaxed_force_constant_N_per_m": 164, "ligand's_intrinsic_charge_e": -0.39}], "angles_degrees": {"C–Lu–C": [117, 118, 119]}, "centre's_charge_e": {"intrinsic": 1.18, "Bader": 1.93}, "dipole_moment_D": 2.59, "highest_filled_level_eV": -5.78, "orbital_gap_eV": 4.93, "zero_point_energy_kJ_per_mol": 489.2, "entropy_at_298_K_J_per_mol_K": 473, "strongest_harmonic_infrared_bands_[cm⁻¹,km/mol]": [[2628, 227], [2641, 175], [2656, 162], [3052, 100], [3132, 69]], "atoms_Å": "Lu 0.000 0.000 0.000; C -1.595 0.236 2.140; C -0.093 0.504 2.218; H -2.000 -0.403 2.929; H -2.186 1.154 2.120; H -1.933 -0.315 1.210; H 0.109 1.500 2.612; H 0.404 -0.226 2.864; C -1.494 1.443 -1.692; C 0.003 1.695 -1.522; H -1.841 1.366 -2.725; H -2.109 2.191 -1.189; H -1.867 0.464 -1.258; H 0.198 2.730 -1.241; H 0.548 1.482 -2.445; C -0.363 -2.561 -0.694; C 1.029 -1.940 -0.610; H -1.222 -1.819 -0.669; H -0.578 -3.106 -1.616; H -0.584 -3.225 0.144; H 1.511 -1.915 -1.591; H 1.670 -2.499 0.072"}}], "notes_on_the_results": {"remarks": ["The dimer is bridged by 2 Et."]}, "run_times": ["search over shapes, conformers and spins, with the learned potential OrbMol-v2, 2 runs (22 to 44 atoms): 233 to 1,326 s each on 4 vCPUs (AMD EPYC).", "PBE0-D3(BJ) relaxations and vibrations, in the DFT code (44 atoms): 1,900 s on 32 vCPUs (Intel Xeon).", "single points in four functionals, with PBE0's charges and bond orders, in the DFT code (44 atoms): 407 s on 32 vCPUs (Intel Xeon).", "PBE0-D3(BJ) relaxations and vibrations, in the DFT code (22 atoms): 420 s on 8 vCPUs (AMD EPYC).", "single points in four functionals, with PBE0's charges and bond orders, in the DFT code (22 atoms): 186 s on 8 vCPUs (AMD EPYC).", "PBE0 single points without and with spin–orbit coupling, in the DFT code (44 atoms): 61 s on 16 vCPUs (AMD EPYC).", "PBE0 single points without and with spin–orbit coupling, in the DFT code (22 atoms): 28 s on 8 vCPUs (AMD EPYC)."]}